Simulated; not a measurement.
{"material": "β-Al₀.₅Ga₁.₅O₃/β-AlIn₀.₂₅Ga₀.₇₅O₃ on β-Al₀.₅Ga₁.₅O₃(−201)", "family": "junctions of β-Ga₂O₃'s alloys", "design": {"substrate": "beta-Al0.5Ga1.5O3", "face": "-201", "first": "beta-Al0.5Ga1.5O3", "second": "beta-AlIn0.25Ga0.75O3"}, "junction": "β-Al₀.₅Ga₁.₅O₃/β-AlIn₀.₂₅Ga₀.₇₅O₃ on β-Al₀.₅Ga₁.₅O₃(−201)", "structure": "β-gallia", "substrate": "β-Al₀.₅Ga₁.₅O₃", "face": "(−201)", "method": {"program": "dft", "version": "0.2.0 for most permittivities and relaxations of superlattices", "settings": "PAW at 520 eV. Each layer is relaxed in r²SCAN as a strained bulk crystal. Its band edges are those of a dielectric-dependent hybrid, which is PBE0 with its share of exact exchange set once to the inverse of the layer's electronic permittivity in r²SCAN. r²SCAN adds the shifts from a finer k-mesh and from spin–orbit coupling. The potentials at the atoms of an r²SCAN superlattice line up the two layers, whose middles are held while the interfaces relax, and the barriers are the mean of its two interfaces'."}, "check_against_measurements": {"summary": "The barrier for electrons was compared with 10 measured junctions of β-(Al,Ga)₂O₃ on β-Ga₂O₃ (Bhuiyan et al., 2020, 2021 and 2023; Wakabayashi et al., 2018), each a valence offset from photoemission plus measured gaps, with up to 52% Al, which was rounded to eighths. Its mean error was 0.07 eV in a value and 0.12 eV in a change between two junctions, but nine of the ten come from one laboratory and are uncertain by 0.15 to 0.2 eV, and four are on (100), which isn't offered here since its calculated value depends by up to 0.2 eV on where the alloy's cell is cut. The barrier for holes, on which the type of alignment rests, failed its check, and the face's effect, alloys with In or more Al, other substrates and the gaps are unchecked.", "properties": {"barrier for electrons": {"bar": "met", "least_change_taken_as_resolved": "0.2 eV"}}, "failed": {"barrier for holes": "an error in a change of 0.133 eV, against a bar of 0.06 and 0.125 for predicting no change"}}, "warnings": "An alloy is one small ordered cell, the interfaces are undoped, and the atoms don't vibrate. Whether a layer could be grown, or would relax its strain, separate or take another structure, is untested.", "definitions": "The barrier for electrons is the second layer's conduction edge less the first's, and that for holes is the first's valence edge less the second's. Of the four methods, the last is the result, and the only one that the check against measurements speaks of. The substrate only sets the lattice in the plane. Strain is positive under tension, against a lattice that in an alloy is interpolated linearly between calculated ones.", "barriers_from_the_first_layer_into_the_second_eV": {"r²SCAN": {"electrons": 0.276, "holes": -0.144}, "HSE06": {"electrons": 0.233, "holes": -0.124}, "dielectric-dependent hybrid": {"electrons": 0.277, "holes": -0.028}, "that hybrid with spin–orbit coupling": {"electrons": 0.277, "holes": -0.029}}, "calculated_alignment": "between straddling and staggered, as one barrier is under 0.1 eV", "layers": [{"material": "β-Al₀.₅Ga₁.₅O₃", "is_an_ordered_model_of_an_alloy": true, "strains_along_the_cell_vectors_in_the_plane_percent": [0.0, 0.0], "principal_strains_in_the_plane_percent": [0.0, 0.0], "strain_along_the_growth_percent": -0.04, "mean_bonds_A": {"Al–O": 1.941, "Ga–O": 1.99, "Ga–O in tetrahedra": 1.843}, "electronic_permittivity_r2scan": 3.56, "share_of_exact_exchange": 0.281, "orbitals_of_the_edges_r2scan": {"valence": {"O 2p": 0.984, "Ga 3d": 0.011}, "conduction": {"O 2s": 0.307, "O 2p": 0.046, "Al 3s": 0.075, "Ga 4s": 0.559, "Ga 4p": 0.012}}, "gap_eV": {"r²SCAN": 3.37, "HSE06": 4.502, "dielectric-dependent hybrid": 5.553, "that hybrid with spin–orbit coupling": 5.554}, "structure_before_relaxing_A": {"symbols": ["O", "O", "O", "O", "O", "O", "O", "O", "O", "O", "O", "O", "Al", "Ga", "Al", "Ga", "Ga", "Ga", "Ga", "Ga"], "cell": [[14.598322, 0.0, 0.0], [0.0, 3.007, 0.0], [3.398324, 0.0, 4.651937]], "positions": [[3.262946, 0.0, 1.00947], [10.562107, 1.5035, 1.00947], [12.93723, 0.0, 1.023426], [5.638069, 1.5035, 1.023426], [8.141324, 0.0, 1.232763], [15.440485, 1.5035, 1.232763], [9.855323, 0.0, 3.419173], [2.556162, 1.5035, 3.419173], [5.059416, 0.0, 3.62851], [12.358577, 1.5035, 3.62851], [14.7337, 0.0, 3.642466], [7.434539, 1.5035, 3.642466], [4.983819, 0.0, 0.027912], [12.28298, 1.5035, 0.027912], [13.012827, 0.0, 4.624025], [5.713666, 1.5035, 4.624025], [14.592828, 0.0, 1.790996], [7.293667, 1.5035, 1.790996], [3.403818, 0.0, 2.860941], [10.702979, 1.5035, 2.860941]]}, "structure_after_relaxing_A": {"symbols": ["O", "O", "O", "O", "O", "O", "O", "O", "O", "O", "O", "O", "Al", "Ga", "Al", "Ga", "Ga", "Ga", "Ga", "Ga"], "cell": [[14.598322, 0.0, 0.0], [0.0, 3.007, 0.0], [3.409314, 0.0, 4.650172]], "positions": [[3.338374, 0.0, 0.98453], [10.512331, 1.5035, 1.007306], [12.917642, -0.0, 1.042019], [5.651701, 1.5035, 0.962062], [8.175895, 0.0, 1.195284], [15.456874, 1.5035, 1.225825], [9.831742, -0.0, 3.454888], [2.550763, 1.5035, 3.424346], [5.089994, 0.0, 3.608153], [12.355935, 1.5035, 3.68811], [14.669262, -0.0, 3.665642], [7.495305, 1.5035, 3.642866], [5.008278, 0.0, 0.000463], [12.252828, 1.5035, 0.022596], [12.999359, -0.0, 4.649708], [5.754809, 1.5035, 4.627576], [14.579031, -0.0, 1.806134], [7.297231, 1.5035, 1.777911], [3.428606, 0.0, 2.844038], [10.710405, 1.5035, 2.872261]]}}, {"material": "β-AlIn₀.₂₅Ga₀.₇₅O₃", "is_an_ordered_model_of_an_alloy": true, "strains_along_the_cell_vectors_in_the_plane_percent": [-0.83, -0.46], "principal_strains_in_the_plane_percent": [-0.83, -0.46], "strain_along_the_growth_percent": 0.61, "mean_bonds_A": {"In–O": 2.125, "Al–O": 1.945, "Al–O in tetrahedra": 1.792, "Ga–O in tetrahedra": 1.837}, "electronic_permittivity_r2scan": 3.4, "share_of_exact_exchange": 0.294, "orbitals_of_the_edges_r2scan": {"valence": {"O 2p": 0.98, "Al 3p": 0.007}, "conduction": {"O 2s": 0.286, "O 2p": 0.093, "In 5s": 0.165, "Al 3s": 0.134, "Al 3p": 0.008, "Ga 4s": 0.296, "Ga 4p": 0.013}}, "gap_eV": {"r²SCAN": 3.502, "HSE06": 4.611, "dielectric-dependent hybrid": 5.802, "that hybrid with spin–orbit coupling": 5.802}, "structure_before_relaxing_A": {"symbols": ["O", "O", "O", "O", "O", "O", "O", "O", "O", "O", "O", "O", "In", "Al", "Al", "Al", "Al", "Ga", "Ga", "Ga"], "cell": [[14.598322, 0.0, 0.0], [0.0, 3.007, 0.0], [3.419593, 0.0, 4.671698]], "positions": [[3.267561, 0.0, 1.013758], [10.566722, 1.5035, 1.013758], [12.941909, 0.0, 1.027774], [5.642748, 1.5035, 1.027774], [8.14696, 0.0, 1.238], [15.446121, 1.5035, 1.238], [9.870955, 0.0, 3.433698], [2.571794, 1.5035, 3.433698], [5.076005, 0.0, 3.643925], [12.375166, 1.5035, 3.643925], [14.750353, 0.0, 3.65794], [7.451192, 1.5035, 3.65794], [4.983947, 0.0, 0.02803], [12.283108, 1.5035, 0.02803], [13.033968, 0.0, 4.643668], [5.734807, 1.5035, 4.643668], [14.601016, 0.0, 1.798604], [7.301855, 1.5035, 1.798604], [3.416898, 0.0, 2.873094], [10.716059, 1.5035, 2.873094]]}, "structure_after_relaxing_A": {"symbols": ["O", "O", "O", "O", "O", "O", "O", "O", "O", "O", "O", "O", "In", "Al", "Al", "Al", "Al", "Ga", "Ga", "Ga"], "cell": [[14.598322, 0.0, 0.0], [0.0, 3.007, 0.0], [3.430093, 0.0, 4.681952]], "positions": [[3.064028, -0.0, 1.051482], [10.651423, 1.5035, 0.925768], [12.953492, 0.0, 0.990845], [5.700911, 1.5035, 1.221256], [8.295699, 0.0, 1.188843], [15.321327, 1.5035, 1.27757], [10.055641, 0.0, 3.344327], [2.493051, 1.5035, 3.4764], [4.945027, -0.0, 3.792489], [12.505573, 1.5035, 3.685184], [14.768354, 0.0, 3.627761], [7.279587, 1.5035, 3.634698], [4.985527, 0.0, -0.007645], [12.29333, 1.5035, -0.016567], [13.14961, 0.0, 4.637172], [5.577202, 1.5035, 4.72599], [14.545714, -0.0, 1.814487], [7.416144, 1.5035, 1.784051], [3.352172, -0.0, 2.89609], [10.93034, 1.5035, 2.769315]]}}], "superlattice": {"thicknesses_A": {"β-Al₀.₅Ga₁.₅O₃": 14.0, "β-AlIn₀.₂₅Ga₀.₇₅O₃": 14.0}, "atoms_held": [1, 4, 7, 10, 13, 16, 19, 22, 25, 28, 31, 34, 37, 40, 43, 46, 49, 52, 55, 58, 61, 64, 67, 70, 73, 76, 79, 82, 85, 88, 91, 94, 97, 100, 103, 106, 109, 112, 115, 118], "structure_before_relaxing_A": {"symbols": ["O", "O", "O", "O", "O", "O", "O", "O", "O", "O", "O", "O", "O", "O", "O", "O", "O", "O", "O", "O", "O", "O", "O", "O", "O", "O", "O", "O", "O", "O", "O", "O", "O", "O", "O", "O", "Al", "Al", "Al", "Ga", "Ga", "Ga", "Al", "Al", "Al", "Ga", "Ga", "Ga", "Ga", "Ga", "Ga", "Ga", "Ga", "Ga", "Ga", "Ga", "Ga", "Ga", "Ga", "Ga", "O", "O", "O", "O", "O", "O", "O", "O", "O", "O", "O", "O", "O", "O", "O", "O", "O", "O", "O", "O", "O", "O", "O", "O", "O", "O", "O", "O", "O", "O", "O", "O", "O", "O", "O", "O", "In", "In", "In", "Al", "Al", "Al", "Al", "Al", "Al", "Al", "Al", "Al", "Al", "Al", "Al", "Ga", "Ga", "Ga", "Ga", "Ga", "Ga", "Ga", "Ga", "Ga"], "cell": [[14.598322, 0.0, 0.0], [0.0, 3.007, 0.0], [5.919899, 0.0, 27.996372]], "positions": [[3.338374, 0.0, 0.98453], [6.747688, 0.0, 5.634702], [10.157002, 0.0, 10.284874], [10.512331, 1.5035, 1.007306], [13.921645, 1.5035, 5.657478], [2.732637, 1.5035, 10.30765], [12.917642, 0.0, 1.042019], [1.728634, 0.0, 5.692191], [5.137948, 0.0, 10.342363], [5.651701, 1.5035, 0.962062], [9.061015, 1.5035, 5.612234], [12.470329, 1.5035, 10.262406], [8.175895, 0.0, 1.195284], [11.585209, 0.0, 5.845456], [14.994523, 0.0, 10.495628], [0.858552, 1.5035, 1.225825], [4.267866, 1.5035, 5.875997], [7.67718, 1.5035, 10.526169], [9.831742, 0.0, 3.454888], [13.241056, 0.0, 8.10506], [16.65037, 0.0, 12.755232], [2.550763, 1.5035, 3.424346], [5.960077, 1.5035, 8.074518], [9.369391, 1.5035, 12.72469], [5.089994, 0.0, 3.608153], [8.499308, 0.0, 8.258325], [11.908622, 0.0, 12.908497], [12.355935, 1.5035, 3.68811], [15.765249, 1.5035, 8.338282], [4.576241, 1.5035, 12.988454], [14.669262, 0.0, 3.665642], [3.480254, 0.0, 8.315814], [6.889568, 0.0, 12.965986], [7.495305, 1.5035, 3.642866], [10.904619, 1.5035, 8.293038], [14.313933, 1.5035, 12.94321], [5.008278, 0.0, 0.000463], [8.417592, 0.0, 4.650635], [11.826906, 0.0, 9.300807], [12.252828, 1.5035, 0.022596], [1.06382, 1.5035, 4.672768], [4.473134, 1.5035, 9.32294], [12.999359, 0.0, 4.649708], [16.408673, 0.0, 9.29988], [5.219665, 0.0, 13.950052], [5.754809, 1.5035, 4.627576], [9.164123, 1.5035, 9.277748], [12.573437, 1.5035, 13.92792], [14.579031, 0.0, 1.806134], [3.390023, 0.0, 6.456306], [6.799337, 0.0, 11.106478], [7.297231, 1.5035, 1.777911], [10.706545, 1.5035, 6.428083], [14.115859, 1.5035, 11.078255], [3.428606, 0.0, 2.844038], [6.83792, 0.0, 7.49421], [10.247234, 0.0, 12.144382], [10.710405, 1.5035, 2.872261], [14.119719, 1.5035, 7.522433], [2.930711, 1.5035, 12.172605], [13.29197, 0.0, 15.001998], [16.722063, 0.0, 19.68395], [5.553834, 0.0, 24.365902], [6.281043, 1.5035, 14.876284], [9.711136, 1.5035, 19.558236], [13.141229, 1.5035, 24.240188], [8.583112, 0.0, 14.941361], [12.013205, 0.0, 19.623313], [15.443298, 0.0, 24.305265], [15.928853, 1.5035, 15.171772], [4.760624, 1.5035, 19.853724], [8.190717, 1.5035, 24.535676], [3.925319, 0.0, 15.139359], [7.355412, 0.0, 19.821311], [10.785505, 0.0, 24.503263], [10.950947, 1.5035, 15.228086], [14.38104, 1.5035, 19.910038], [17.811133, 1.5035, 24.59199], [5.685261, 0.0, 17.294843], [9.115354, 0.0, 21.976795], [12.545447, 0.0, 26.658747], [12.720993, 1.5035, 17.426916], [16.151086, 1.5035, 22.108868], [19.581179, 1.5035, 26.79082], [15.172969, 0.0, 17.743005], [18.603062, 0.0, 22.424957], [7.434833, 0.0, 27.106909], [8.135193, 1.5035, 17.6357], [11.565286, 1.5035, 22.317652], [14.995379, 1.5035, 26.999604], [10.397974, 0.0, 17.578277], [13.828067, 0.0, 22.260229], [17.25816, 0.0, 26.942181], [17.507529, 1.5035, 17.585214], [6.3393, 1.5035, 22.267166], [9.769393, 1.5035, 26.949118], [15.213469, 0.0, 13.942871], [4.04524, 0.0, 18.624823], [7.475333, 0.0, 23.306775], [7.92295, 1.5035, 13.933949], [11.353043, 1.5035, 18.615901], [14.783136, 1.5035, 23.297853], [8.77923, 0.0, 18.587688], [12.209323, 0.0, 23.26964], [15.639416, 0.0, 27.951592], [15.805144, 1.5035, 18.676506], [19.235237, 1.5035, 23.358458], [2.147109, 1.5035, 0.044038], [10.175334, 0.0, 15.765003], [13.605427, 0.0, 20.446955], [17.03552, 0.0, 25.128907], [17.644086, 1.5035, 15.734567], [6.475857, 1.5035, 20.416519], [9.90595, 1.5035, 25.098471], [13.580114, 0.0, 16.846606], [17.010207, 0.0, 21.528558], [5.841978, 0.0, 26.21051], [6.55996, 1.5035, 16.719831], [9.990053, 1.5035, 21.401783], [13.420146, 1.5035, 26.083735]]}, "structure_after_relaxing_A": {"symbols": ["O", "O", "O", "O", "O", "O", "O", "O", "O", "O", "O", "O", "O", "O", "O", "O", "O", "O", "O", "O", "O", "O", "O", "O", "O", "O", "O", "O", "O", "O", "O", "O", "O", "O", "O", "O", "Al", "Al", "Al", "Ga", "Ga", "Ga", "Al", "Al", "Al", "Ga", "Ga", "Ga", "Ga", "Ga", "Ga", "Ga", "Ga", "Ga", "Ga", "Ga", "Ga", "Ga", "Ga", "Ga", "O", "O", "O", "O", "O", "O", "O", "O", "O", "O", "O", "O", "O", "O", "O", "O", "O", "O", "O", "O", "O", "O", "O", "O", "O", "O", "O", "O", "O", "O", "O", "O", "O", "O", "O", "O", "In", "In", "In", "Al", "Al", "Al", "Al", "Al", "Al", "Al", "Al", "Al", "Al", "Al", "Al", "Ga", "Ga", "Ga", "Ga", "Ga", "Ga", "Ga", "Ga", "Ga"], "cell": [[14.598322, 0.0, 0.0], [0.0, 3.007, 0.0], [5.919899, 0.0, 27.996372]], "positions": [[3.291531, -0.0, 0.954425], [6.747688, 0.0, 5.634702], [10.1385, -0.0, 10.286363], [10.503706, 1.5035, 0.973824], [13.921645, 1.5035, 5.657478], [2.749591, 1.5035, 10.264306], [12.909085, -0.0, 1.015418], [1.728634, 0.0, 5.692191], [5.12452, 0.0, 10.372261], [5.646182, 1.5035, 0.955514], [9.061015, 1.5035, 5.612234], [12.43915, 1.5035, 10.237699], [8.170448, -0.0, 1.170922], [11.585209, 0.0, 5.845456], [15.00539, 0.0, 10.511578], [0.901468, 1.5035, 1.205102], [4.267866, 1.5035, 5.875997], [7.658197, 1.5035, 10.508468], [9.82688, -0.0, 3.438452], [13.241056, 0.0, 8.10506], [16.899229, 0.0, 12.668043], [2.555154, 1.5035, 3.428618], [5.960077, 1.5035, 8.074518], [9.299209, 1.5035, 12.729826], [5.077006, -0.0, 3.596425], [8.499308, 0.0, 8.258325], [11.773934, -0.0, 12.980669], [12.343151, 1.5035, 3.684745], [15.765249, 1.5035, 8.338282], [4.739372, 1.5035, 12.986284], [14.666151, -0.0, 3.644949], [3.480254, 0.0, 8.315814], [7.014304, 0.0, 12.985476], [7.490856, 1.5035, 3.636213], [10.904619, 1.5035, 8.293038], [14.103302, 1.5035, 12.86617], [4.984038, -0.0, 0.007208], [8.417592, 0.0, 4.650635], [11.806198, -0.0, 9.281424], [12.229208, 1.5035, -0.022263], [1.06382, 1.5035, 4.672768], [4.479698, 1.5035, 9.296523], [12.997497, -0.0, 4.631443], [16.408673, 0.0, 9.29988], [5.358643, 0.0, 13.952888], [5.745306, 1.5035, 4.611089], [9.164123, 1.5035, 9.277748], [12.395734, 1.5035, 14.010146], [14.590919, -0.0, 1.763872], [3.390023, 0.0, 6.456306], [6.805391, 0.0, 11.132244], [7.299798, 1.5035, 1.765807], [10.706545, 1.5035, 6.428083], [14.079906, 1.5035, 11.016147], [3.411908, -0.0, 2.816832], [6.83792, 0.0, 7.49421], [10.166052, -0.0, 12.146243], [10.707148, 1.5035, 2.844815], [14.119719, 1.5035, 7.522433], [3.150508, 1.5035, 12.080826], [13.338013, 0.0, 15.032243], [16.722063, 0.0, 19.68395], [5.571677, 0.0, 24.368012], [6.295249, 1.5035, 14.914937], [9.711136, 1.5035, 19.558236], [13.124958, 1.5035, 24.287586], [8.595686, 0.0, 14.966516], [12.013205, 0.0, 19.623313], [15.452318, -0.0, 24.27987], [15.924611, 1.5035, 15.164116], [4.760624, 1.5035, 19.853724], [8.225566, 1.5035, 24.559261], [3.933681, 0.0, 15.171383], [7.355412, 0.0, 19.821311], [10.779322, -0.0, 24.486315], [10.913245, 1.5035, 15.264273], [14.38104, 1.5035, 19.910038], [17.821536, 1.5035, 24.604271], [5.69674, 0.0, 17.322351], [9.115354, 0.0, 21.976795], [12.310257, -0.0, 26.756439], [12.720549, 1.5035, 17.427381], [16.151086, 1.5035, 22.108868], [19.651222, 1.5035, 26.790208], [15.186381, 0.0, 17.753559], [18.603062, 0.0, 22.424957], [7.565208, 0.0, 27.047138], [8.154122, 1.5035, 17.637152], [11.565286, 1.5035, 22.317652], [14.841067, 1.5035, 27.007043], [10.405402, 0.0, 17.601318], [13.828067, 0.0, 22.260229], [17.136224, -0.0, 26.92451], [17.506578, 1.5035, 17.590474], [6.3393, 1.5035, 22.267166], [9.963536, 1.5035, 27.017006], [15.223981, -0.0, 13.917522], [4.04524, 0.0, 18.624823], [7.493687, 0.0, 23.324588], [7.949534, 1.5035, 13.978203], [11.353043, 1.5035, 18.615901], [14.781951, 1.5035, 23.322045], [8.784002, 0.0, 18.60737], [12.209323, 0.0, 23.26964], [15.504412, -0.0, 27.956064], [15.814591, 1.5035, 18.690597], [19.235237, 1.5035, 23.358458], [2.323624, 1.5035, -0.036804], [10.162575, 0.0, 15.810111], [13.605427, 0.0, 20.446955], [17.022663, -0.0, 25.108602], [17.631875, 1.5035, 15.740772], [6.475857, 1.5035, 20.416519], [9.946304, 1.5035, 25.149336], [13.596526, 0.0, 16.874905], [17.010207, 0.0, 21.528558], [5.921578, 0.0, 26.209653], [6.564638, 1.5035, 16.752694], [9.990053, 1.5035, 21.401783], [13.213442, 1.5035, 26.172763]]}}, "run_times": ["r²SCAN relaxation of a strained layer in the DFT code, 2 runs (20 atoms): 19 to 50 s each on 16 vCPUs (AMD EPYC, Intel Xeon).", "r²SCAN bands and permittivity of a strained layer in the DFT code, 2 runs (20 atoms): 69 to 104 s each on 16 vCPUs (Intel Xeon).", "r²SCAN, HSE06, dielectric-dependent hybrid and spin–orbit levels of a strained layer in the DFT code, 2 runs (20 atoms): 34 to 35 s each on 16 vCPUs (AMD EPYC).", "r²SCAN relaxation of the superlattice (120 atoms): 110 s on 16 vCPUs (Intel Xeon)."]}